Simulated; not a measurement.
{"formula": "InSe3", "space_group": "P1", "property": "self-trapping of a carrier as a small polaron", "of": {"carrier": "electron"}, "method": {"name": "r²SCAN+rVV10 supercell at one k-point, searched from several distortions in PBEsol, with the carrier's self-interaction avoided by taking its energy from an orbital of the distorted, neutral cell and its forces from a run with a twentieth of it, and corrected for the cell's size", "program": "VASP 6.6.1, with our DFT code for the permittivities, and pydefect 0.10.1 for the correction", "known_error": "In 34 cases in oxides and halides, of which only three were free holes, it agreed with measurement on whether a carrier traps itself."}, "notes": ["A starting distortion around a single atom was calculated for In, and for no other element."], "caution": "The crystal's structure or ground state is in some doubt; see the notes after the results.", "structure": {"cell": {"a": 4.102, "b": 7.622, "c": 8.078, "alpha": 67.22, "beta": 84, "gamma": 81}, "sites": [["In", "1a", 0, 0, 0], ["In", "1a", 0.4339, 0.4613, 0.7293], ["Se", "1a", 0.2597, 0.8247, 0.5396], ["Se", "1a", 0.4144, 0.5359, 0.2465], ["Se", "1a", 0.4706, 0.2672, 0.5252], ["Se", "1a", 0.5559, 0.9015, 0.8641], ["Se", "1a", 0.9059, 0.3609, 0.9621], ["Se", "1a", 0.9793, 0.7258, 0.347]], "relaxed_in": "r²SCAN+rVV10", "starting_structure": "a calculated one from the Alexandria database"}, "values": {"trapping_energy_eV": 0.0}, "ground_state": {"method": "r²SCAN+rVV10", "program": "our DFT code", "energy_above_hull_meV_per_atom": 85, "magnetic_order": "none"}, "notes_on_the_results": {"notes": ["The supercell has 48 atoms, and its images lie 10.9 Å apart. In that cell, at one mean-value k-point, away from Γ, VASP relaxed five starting distortions with PBEsol, and then with r²SCAN+rVV10 the lowest that stayed localised and the likeliest that didn't. In r²SCAN+rVV10, at that k-point, the undistorted cell's lowest empty orbital is 83% on Se and 17% on In, counting only what lies within spheres about the atoms, which would miss much of it if it is s-like. The electron's level is the energy of the lowest empty orbital of the distorted, neutral cell.", "A localised electron is only metastable, and costs 0.11 eV more than a free one at the conduction-band bottom. So the trapping energy is given as 0. Its level lies 0.54 eV below that edge, and the distortion costs 0.65 eV.", "The carrier is shared by two Se that were already bonded, and hold 34% and 26% of its orbital. Their bond lengthens from 2.40 to 2.93 Å.", "These energies already include pydefect's correction for the cell's small size, mostly for the ions' polarisation beyond it. It lowers the electron's energy by 0.08 eV and deepens its level by 0.15 eV, but those parts depend on the supercell, and only the totals belong to the crystal. The correction uses a high-frequency permittivity of 7.5 to 9.8 by axis, and a static permittivity of 8.7 to 19.7 by axis.", "The remaining notes are on the crystal's structure and ground state.", "Another structure of this formula, one from Alexandria in space group P1 too but with its atoms arranged differently, lies 22 meV per atom below the crystal.", "At its size, the gap in r²SCAN+rVV10 is typically 20 to 40% too narrow, by our tests, and can be under half the real one."]}, "run_times": {"this_property": ["Our DFT code, r²SCAN single point (8 atoms, 48 k-points): 16 s on 4 vCPUs (AMD EPYC).", "Our DFT code, r²SCAN single point (8 atoms, 180 k-points): 14 s on 16 vCPUs (AMD EPYC).", "Our DFT code, r²SCAN single point with band energies (8 atoms, 96 k-points, bands at 298 k-points): 22 s on 16 vCPUs (AMD EPYC).", "Our DFT code, r²SCAN single point with band energies (8 atoms, 96 k-points, bands at 22 k-points): 32 s on 4 vCPUs (AMD EPYC).", "Our DFT code, r²SCAN DFPT Γ-point phonons, permittivity and Born charges with their ground state (8 atoms, 96 k-points, further k-points of its own for the field's response): 4.1 min on 16 vCPUs (Intel Xeon).", "pydefect, finite-size charge corrections, 3 runs: 3 to 4 s each on 4 vCPUs, summing to 11 s."]}}